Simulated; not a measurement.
{"formula": "SrCaTi2O6", "space_group": "Pmc2_1", "property": "elastic stiffness", "method": {"name": "r²SCAN, from the stresses under strains of about 1% with the atoms relaxed, at 0 K", "program": "dft", "known_error": "In our tests of r²SCAN on semiconductors and insulators without moments, the bulk modulus was typically 6% from the measured one (167 crystals), and the shear modulus 4%, mostly too high (57)."}, "notes": ["The constants are the independent ones, in Voigt's notation, with x along a and y in the plane of a and b.", "The first three moduli are a polycrystal's, as Hill's means of Reuss's and Voigt's bounds, and they give the sound speeds and the Debye temperature. The hydrostatic bulk modulus is a single crystal's, in the limit of zero pressure. The minimum conductivity is Cahill's estimate of what vibrations alone would carry in the same solid fully disordered, at high temperature, and isn't the crystal's.", "An elastically stable crystal can still have unstable vibrations.", "The remaining notes are on the crystal's structure and ground state.", "The gap in r²SCAN is typically 20 to 30% too narrow, by our tests."], "structure": {"cell": {"a": 7.712, "b": 5.474, "c": 5.499}, "sites": [["Sr", "2a", 0, 0.2512, 0], ["Ca", "2b", 0.5, 0.2449, 0.0496], ["Ti", "4c", 0.255, 0.2541, 0.5239], ["O", "2a", 0, 0.2049, 0.5101], ["O", "2b", 0.5, 0.3168, 0.4894], ["O", "4c", 0.2286, 0.4738, 0.2286], ["O", "4c", 0.287, 0.0289, 0.783]], "relaxed_in": "r²SCAN", "starting_structure": "a calculated one from the Alexandria database"}, "values": {"bulk_modulus_GPa": 157, "shear_modulus_GPa": 91.6, "young_modulus_GPa": 230, "poisson_ratio": 0.26, "elastically_stable": true, "elastic_constants_GPa": {"C11": 310, "C12": 120, "C13": 101, "C22": 290, "C23": 65.8, "C33": 257, "C44": 59.0, "C55": 111, "C66": 112}, "density_g_per_cm3": 4.57, "hydrostatic_bulk_modulus_GPa": 155, "bulk_modulus_bounds_GPa": [155, 159], "shear_modulus_bounds_GPa": [88.7, 94.4], "universal_anisotropy_index": 0.34, "bulk_over_shear_modulus": 1.72, "young_moduli_along_x_y_z_GPa": [238, 240, 222], "linear_compressibilities_along_x_y_z_per_TPa": [1.48, 2.21, 2.75], "longitudinal_sound_speed_km_per_s": 7.82, "transverse_sound_speed_km_per_s": 4.48, "mean_sound_speed_km_per_s": 4.97, "debye_temperature_K": 654, "minimum_lattice_thermal_conductivity_W_per_m_K": 1.8}, "ground_state": {"method": "r²SCAN", "program": "dft", "energy_above_hull_meV_per_atom": 13, "magnetic_order": "none"}, "run_times": {"this_property": ["r²SCAN relaxation in a fixed cell for the elastic constants, 7 runs (20 atoms, 90 k-points): from 23 s (2 steps) to 56 s (6 steps) on 16 vCPUs, summing to 4.5 min."]}}